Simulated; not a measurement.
{"step": "Ru(C2H5)Cp(CO)2* + O* → Ru(cyclo[CCHCHCHCH])(C2H5)(CO)2* + OH*", "abbreviations": {"Cp": "cyclopentadienyl, C5H5"}, "face": "Ru(0001)", "about": "Part of a network of reactions for the thermal atomic layer deposition of Ru on itself. The slab was cut from the crystal at rev-vdW-DF2's lattice (a = 2.711, c = 4.276 Å), and is 6.4 Å thick, with its lowest 50% of atoms held. In rev-vdW-DF2's tests of this slab with Cl, CO and an adatom, a finer k-mesh than the energies' moved an energy of adsorption by up to 0.01 eV (0.5%), a wider cell (where the site was the same) by 0.01 eV (0.6%), and more held layers by 0.07 eV (3.3%), where the percentages are of those energies' mean size.", "method": "Plane-wave PAW DFT in our DFT code. rev-vdW-DF2 made the structures and vibrations, from starts that learned potentials proposed, and r²SCAN+rVV10, optB88-vdW and RPBE are single points on those structures. optB88-vdW is close kin to rev-vdW-DF2, so their agreement shows little, and RPBE has no dispersion, so it binds large fragments too weakly. A star marks what is adsorbed. Each fragment is alone in its cell on a clean face, where a film that grows is crowded and rough. Energies are electronic, with no zero-point energy unless they say so. The slab is Ru100, with its lowest 50 atoms held, in a cell of 1.59 nm² by 25 Å, with a dipole correction. Its k-mesh is 2×2 shifted for structures and 3×3 shifted for energies, which are extrapolated from a Gaussian smearing of 0.2 eV. Each energy had a search for lower electronic states. rev-vdW-DF2's also tested for a magnet, and the other methods have spin only where it found one. Wavenumbers are with the slab held still, so by the reduced mass the stretch of a bond to one of its atoms is too low, by up to about half where that atom is much the lighter. Reactants and products are each at their lowest found, and apart, from runs that aren't among those timed here. For a metal complex that any cycle doses, a whole silane, H2, O2, O3 and N2O, that is only among the forms in which it lands from the gas. Atoms count as bonded within 1.22 times the sum of their covalent radii plus 0.1 Å, and hollows of different stacking aren't told apart.", "search": "The learned potential PET-MAD began 18 scans and 40 guesses with the bonds half made, and refined the lowest, which it also tried at 24 other places. Another learned potential climbed from 32 copies of the lowest tops. DFT tried 4 of the lowest paths, and a lower one may exist. Moves between sites and conformers are taken to be faster than the step. One calculator jumped between all these structures, which is the likely cause of any warning on its trajectory's energy.", "known_errors": ["Against 15 barriers of small molecules on Ru, Rh, Ir and NiAl, derived from measurements (three are those of functionals that match molecular beams, one of them RPBE), the mean absolute error was 0.41 eV (46% of the mean size) in rev-vdW-DF2, 0.50 (55%) in r²SCAN+rVV10, 0.35 (39%) in optB88-vdW and 0.16 (18%) in RPBE. On average rev-vdW-DF2 put the 7 from the gas 0.56 eV (77%) too low, the 5 splittings on the surface 0.29 eV (31%) too low and the 3 recombinations 0.28 eV (22%) too high. In rev-vdW-DF2, 29 differences between them of over 0.2 eV (0.87 on average) were 58% off, and 86% had the right sign. So rev-vdW-DF2 missed our pass mark (0.2 eV and 25%, with differences under 50% off and 85% right in sign). RPBE met it. Trends between faces are barely tested. No measured case had a halogen, a precursor or a large ligand, or was on Mo or a silicide.", "In all 26 whole reactions that were checked against tabulated enthalpies (of metal halides, carbonyls and RuO₄), all four methods put the way from the gaseous precursor to the film too far uphill, by a mean 1.6 to 1.9 eV a molecule (47% to 57% of the mean size). Their spread doesn't show this error, and how it's shared among the steps is unknown.", "A random 162 steps were searched again on PET-MAD alone, about three times as hard and from another seed. In rev-vdW-DF2 its top was over 0.1 eV lower (about 14% of a typical barrier) in 24, and that much higher in 11. Only 10 of the lower ones were converged saddles that lead to the products, and those were at most 0.5 eV lower.", "As a test of the program alone, VASP made r²SCAN+rVV10 single points on the same structures for 1099 steps of smaller fragments without spin. Its barriers differed from our DFT code's by a mean 0.004 eV (0.6% of their mean size), and by at most 0.03."], "outcome": "The top is a saddle that was converged on DFT's forces, with a negative curvature along its mode. DFT relaxations from its two sides gave the structures before and after it. Those could stop at 0.05 eV/Å, so either may be a shelf and no true minimum.", "top_above_the_reactants_eV": {"rev-vdW-DF2": 1.16, "r²SCAN+rVV10": 1.24, "optB88-vdW": 1.21, "RPBE": 1.38, "range": "0.22 eV, 18% of their mean size (0.08 eV without RPBE)"}, "reaction_energy_eV": {"rev-vdW-DF2": -0.89, "r²SCAN+rVV10": -0.94, "optB88-vdW": -0.75, "RPBE": -0.46, "range": "0.48 eV, 63% of their mean size (0.19 eV without RPBE)", "signs": "agree"}, "rates": {"about": "By transition-state theory, at kT/h over the highest in free energy of the top and the two sides, with no tunnelling, diffusion or count of equivalent paths. Where two fragments meet, a constant is per site, and is to be multiplied by both coverages. The adsorbate's atoms vibrate harmonically on a rigid slab, with imaginary modes and those under 50 cm⁻¹ raised to that, which understates the entropy of what is loosely bound.", "°C": [200, 300, 400], "forward": {"rev-vdW-DF2_zero_point_change_to_the_top_eV": -0.19, "rev-vdW-DF2_prefactor_over_the_top_at_300_°C_per_s": "3.1e+12", "log10_rate_constant_per_s": {"rev-vdW-DF2": [2.0, 3.9, 5.3], "r²SCAN+rVV10": [1.2, 3.2, 4.7], "optB88-vdW": [1.5, 3.5, 4.9], "RPBE": [-0.4, 2.0, 3.6], "range": [2.4, 1.9, 1.7], "range_without_RPBE": [0.8, 0.7, 0.6]}}, "backward": {"rev-vdW-DF2_zero_point_change_to_the_top_eV": -0.04, "rev-vdW-DF2_prefactor_over_the_top_at_300_°C_per_s": "3.1e+12", "log10_rate_constant_per_s": {"rev-vdW-DF2": [-8.9, -5.2, -2.6], "r²SCAN+rVV10": [-10.3, -6.3, -3.5], "optB88-vdW": [-8.0, -4.4, -1.9], "RPBE": [-6.7, -3.4, -1.0], "range": [3.6, 2.9, 2.5], "range_without_RPBE": [2.3, 1.9, 1.6]}}}, "in_rev-vdW-DF2": {"apart": {"Ru(C2H5)Cp(CO)2*": "Ru to 3 Ru; C to 3 Ru (×2); O to 1 Ru (×2)", "O*": "O to 3 Ru", "Ru(cyclo[CCHCHCHCH])(C2H5)(CO)2*": "Ru to 3 Ru; C to 1 Ru (×5); C to 3 Ru", "OH*": "O to 3 Ru"}, "along_the_path": {"before": {"eV_against_the_top_on_the_structures_mesh": -1.08, "parting_C17–H18_Å": 1.09, "forming_H18–O23_Å": 2.46, "bonded": "Ru to 2 Ru; C to 2 Ru; O to 1 Ru (×2); C to 3 Ru; O to 3 Ru"}, "top": {"eV_against_the_top_on_the_structures_mesh": 0.0, "parting_C17–H18_Å": 1.41, "forming_H18–O23_Å": 1.25, "bonded": "Ru to 3 Ru; C to 1 Ru; H to 1 Ru; C to 2 Ru; O to 1 Ru (×2); C to 3 Ru; O to 3 Ru"}, "after": {"eV_against_the_top_on_the_structures_mesh": -0.87, "parting_C17–H18_Å": 3.9, "forming_H18–O23_Å": 0.97, "bonded": "Ru to 3 Ru; C to 1 Ru; C to 2 Ru; O to 1 Ru (×2); C to 3 Ru; O to 3 Ru"}}, "at_the_top": {"bonds_to_the_slab_Å": {"Ru1–Ru(s)": [2.64, 2.8, 2.98], "C17–Ru(s)": [2.24], "H18–Ru(s)": [1.96], "C19–Ru(s)": [2.01, 2.45], "O20–Ru(s)": [2.27], "C21–Ru(s)": [2.08, 2.11, 2.47], "O22–Ru(s)": [2.18], "O23–Ru(s)": [2.03, 2.04, 2.25]}, "own_bonds_Å": {"Ru1–C2": 2.2, "C2–C5": 1.52, "Ru1–C9": 2.28, "Ru1–C11": 2.24, "C9–C11": 1.42, "Ru1–C13": 2.25, "C11–C13": 1.44, "Ru1–C15": 2.33, "C13–C15": 1.42, "Ru1–C17": 2.37, "C9–C17": 1.45, "C15–C17": 1.45, "Ru1–C19": 2.02, "C19–O20": 1.23, "Ru1–C21": 2.14, "C21–O22": 1.28, "H18–O23": 1.25}, "bader_charge_e": -1.65, "bader_charges_e": {"Ru1": 0.67, "C2": -0.12, "C5": 0.03, "C9": -0.09, "C11": -0.09, "C13": -0.1, "C15": -0.1, "C17": -0.33, "C19": 0.52, "O20": -1.1, "C21": 0.34, "O22": -1.05, "O23": -0.95}, "work_function_eV": {"clean": 5.29, "with_it": 4.58}, "d_band_centre_of_the_bonded_atoms_when_clean_eV": -1.46, "largest_move_of_a_slab_atom_Å": 0.14, "wavenumbers_cm-1": "1347i 66 75 83 101 125 145 155 173 175 184 208 242 258 266 274 284 298 301 339 347 363 373 388 411 444 484 494 550 568 576 693 798 811 820 829 871 900 929 946 980 994 1009 1029 1042 1097 1150 1170 1218 1256 1263 1269 1346 1358 1379 1390 1423 1438 1447 1493 2916 2949 2975 2998 3019 3084 3115 3144 3156", "structure_Å": "Ru1 0.00 0.00 2.31; C2 -0.71 1.70 3.52; H3 -1.69 1.37 3.89; H4 -0.87 2.51 2.80; C5 0.20 2.14 4.65; H6 1.21 2.40 4.30; H7 -0.22 3.04 5.12; H8 0.30 1.39 5.44; C9 -0.72 -2.01 3.13; H10 -1.74 -2.34 2.95; C11 -0.30 -1.17 4.19; H12 -0.93 -0.80 4.99; C13 1.11 -0.93 4.03; H14 1.74 -0.34 4.69; C15 1.54 -1.65 2.88; H16 2.57 -1.70 2.53; C17 0.42 -2.33 2.28; H18 0.45 -3.70 1.94; C19 1.44 1.31 1.77; O20 2.53 1.68 2.22; C21 -1.97 0.28 1.51; O22 -3.01 -0.21 2.06; O23 0.40 -4.82 1.39; Ru(s) 1.73 -0.70 -0.01; Ru(s) 0.39 1.68 0.10; Ru(s) -0.94 -0.71 -0.05; Ru(s) 0.39 -2.96 0.12; Ru(s) 3.14 1.69 0.04; Ru(s) -3.71 -0.68 0.05; Ru(s) -2.29 1.73 0.06; Ru(s) -1.04 -5.42 0.07; Ru(s) 1.82 -5.43 0.07"}}, "notes": ["Whatever has over nine atoms other than H is in a wider cell than the rest. Each energy is taken against its own cell's clean slab."], "doubts": ["Some of these results are doubtful; see the notes after them."], "notes_on_the_results": {"doubts": ["Ru(cyclo[CCHCHCHCH])(C2H5)(CO)2* has a ligand that touches its Ru only by another atom than the usual C, which is 2.70 Å away.", "Ru(cyclo[CCHCHCHCH])(C2H5)(CO)2* has a ring that lies on the slab, and holds its Ru by only one carbon, so it's well on the way to splitting."]}, "run_times": ["a search for a fragment's poses with the learned potential PET-MAD (122 atoms): 853 s on 16 vCPUs (AMD EPYC).", "a search for a step's saddles with the learned potential PET-MAD (123 atoms): 956 s on 16 vCPUs (AMD EPYC).", "rev-vdW-DF2 search for a saddle and its ends in our DFT code, with the learned potential PET-MAD choosing the steps, 2 runs (123 atoms): 1,301 to 3,213 s each on 16 vCPUs (AMD EPYC).", "rev-vdW-DF2 relaxation of a slab in our DFT code (100 atoms): 82 s on 16 vCPUs (AMD EPYC).", "rev-vdW-DF2 single point on a slab in our DFT code, with a search for lower electronic states, 3 runs (100 to 123 atoms): 47 to 1,053 s each on 16 vCPUs (AMD EPYC).", "r²SCAN+rVV10 single point on a slab in our DFT code, with a search for lower electronic states, 2 runs (100 to 123 atoms): 266 to 502 s each on 16 vCPUs (AMD EPYC).", "optB88-vdW single point on a slab in our DFT code, with a search for lower electronic states, 2 runs (100 to 123 atoms): 78 to 144 s each on 16 vCPUs (AMD EPYC).", "RPBE single point on a slab in our DFT code, with a search for lower electronic states, 2 runs (100 to 123 atoms): 54 to 128 s each on 16 vCPUs (AMD EPYC).", "searches for saddles and their ends with a learned potential, and not DFT (123 atoms): 18 s on one shared H100.", "rev-vdW-DF2 force constants of an adsorbate by finite differences in our DFT code, 4 runs (123 atoms): 1,488 to 1,672 s each on 16 vCPUs (AMD EPYC)."]}